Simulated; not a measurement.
{"formula": "Ba3Cr2O8", "space_group": "C2", "property": "relaxed structure and ground state", "method": {"name": "r²SCAN+U (U = 1 eV on Cr)", "program": "dft", "in_general": "The crystal is relaxed with density functional theory in a plane-wave PAW code, using r²SCAN+U, with spin. That is r²SCAN, a meta-GGA functional, with Dudarev's U of 1.4 eV on Ti, 1 eV on V, 1 eV on Cr, 1.7 eV on Mn, 2.5 eV on Fe, 2.3 eV on Co, 2.4 eV on Ni, 2.7 eV on Mo and 3 eV on W. DFT starts from a learned potential's guess (PET-MAD or PET-OMat) where that lies near the starting structure, and from the starting structure too where the guess goes far. A few collinear magnetic orders are tried wherever a moment survives, and the relaxation keeps the starting symmetry unless such an order, or an order of the orbitals, lowers it. All this is at 0 K, for perfectly ordered crystals, without zero-point energy, spin–orbit coupling or long-range dispersion forces. Each U acts on the metal's d orbitals, made orthogonal to its neighbours' orbitals. Shinagawa et al. fitted the values to oxides' enthalpies and cathodes' voltages (2026, arXiv:2611.35542), and we refitted V's and Fe's to measured enthalpies, since theirs act on other orbitals and are too strong on these. With a U the d electrons can settle in several states. So where a magnetic ion's electrons have a choice of orbitals, or a magnet has little or no gap, the DFT code searches for the lowest state within the cell. Where its orbitals have less symmetry than the crystal, the atoms are free to follow. Bonding puts some charge into orbitals that are formally empty, most often under 0.4 of an electron for each orbital and spin, but up to about 0.75 in those that point at the anions around trivalent or tetravalent Mn or Ni. So a d shell's printed occupations add up to more than its ion's count, by about 0.3 for a divalent ion in an oxide, 1 for a trivalent one, 2 for a tetravalent one, and 2 to 4.5 where it is formally empty.", "caveats": ["The reference energies of O₂, F₂, Cl₂ and each metal with a U, and most values of U, were fitted to measured formation enthalpies, which may have included this crystal's."]}, "caution": "Some of these results are doubtful; see the notes after them.", "values": {"volume_Å3_per_atom": 15.69, "density_g_per_cm3": 5.24, "formation_energy_eV_per_atom": -2.686, "band_gap_eV": 0.56, "least_direct_gap_eV": 0.59, "magnetic_order": "ferromagnetic", "net_spin_moment_μB_per_formula_unit": 2.0, "largest_atomic_spin_moment_μB": 0.77}, "structure": {"cell": {"a": 9.949, "b": 5.754, "c": 7.851, "beta": 114.82}, "sites": [["Ba", "2a", 0, 0, 0], ["Ba", "4c", 0.2057, 0.9772, 0.6178], ["Cr", "4c", 0.0931, 0.4771, 0.7795], ["O", "4c", 0.0116, 0.721, 0.2986], ["O", "4c", 0.017, 0.239, 0.3077], ["O", "4c", 0.1705, 0.4456, 0.0142], ["O", "4c", 0.2262, 0.4837, 0.6964]], "relaxed_in": "r²SCAN+U (U = 1 eV on Cr)", "starting_structure": "a measured one from the Crystallography Open Database", "before_relaxation": {"space_group": "R-3m", "cell": {"a": 5.745, "c": 21.388}, "sites": [["Ba", "3a", 0, 0, 0], ["Ba", "6c", 0, 0, 0.2059], ["Cr", "6c", 0, 0, 0.407], ["O", "6c", 0, 0, 0.3287], ["O", "18h", 0.1617, 0.8383, 0.5654]]}}, "measured": ["Measured at an unlisted temperature, in space group R-3m: a = 5.745 Å and c = 21.388 Å (Aczel et al., Acta Crystallographica E, 2007; COD 2216715). The relaxed volume is 0.1% larger. The relaxed crystal is less symmetric than the measured one: its cell's shape differs by strains of up to 0.2%, and its atoms are displaced by up to 0.17 Å."], "notes_on_the_results": {"notes": ["Relaxed Ba₃Cr₂O₈: space group C2, 13 atoms in the primitive cell, 15.69 Å³ per atom, 5.24 g/cm³", "The crystal began in space group R-3m with 13 atoms in the primitive cell, and lost some of that symmetry.", "Neighbours: Ba1 has 12 O at 2.72 to 3.59 Å and 2 Cr at 3.57 Å. Ba2 has 10 O at 2.63 to 2.97 Å. Cr has 4 O (1 at 1.68, 2 at 1.70 and 1 at 1.71 Å) [CrO₄ tetrahedron, angles 106 to 114°]. O1, O2 and O4 have 1 Cr at 1.70 to 1.71 Å and 4 Ba at 2.72 to 2.97 Å. O3 has 1 Cr at 1.68 Å and 4 Ba (1 at 2.63 and 3 at 3.05 to 3.59 Å). The shortest Ba–Cr distance is 3.51 Å, Ba–Ba 3.72 Å and Cr–Cr 3.98 Å.", "Formation energy: −2.686 eV per atom, from bcc Ba (space group Im-3m), Cr's fitted energy and O₂'s fitted energy.", "Magnetism: ferromagnetic, with a net moment of 2.00 μB per formula unit (μ₀M = 0.114 T). The moments within atomic spheres, whose radii are about 0.4 of each atom's shortest bond and so grow with it, are Cr 0.77 μB.", "This is the lowest state found from 11 collinear starts. On the structure relaxed from parallel spins, rougher runs with fewer k-points give the states these energies in meV per Cr, by the share of Cr–Cr pairs that are opposed: parallel, 0; none at 3.98 Å and 2/3 at 4.57 Å, +1.1; none at 3.98 Å and 1/3 at 4.57 Å, +1.2; none at 3.98 Å and all at 4.57 Å, +1.3; all at 3.98 Å and none at 4.57 Å, +2.7. With the full k-points, and relaxed only where that promised a gain, the best other state lies 1.1 meV per Cr higher. The list leaves out further states, from +3.2 up.", "Occupations of the d shells' natural orbitals, out of 1 for each spin, with U = 1 eV on Cr: Cr, majority 0.96, 0.44, 0.43, 0.42, 0.38 and minority 0.39, 0.38, 0.36, 0.33, 0.27.", "These electrons may settle in several states, and this is the lowest that a search found in this cell. Their orbitals have less symmetry than the starting structure, and the atoms were free to follow. A run that starts from free atoms' orbitals, with high parallel spins, ends instead in a metal. That lies 15 meV per atom above the lowest state that a search of the orbitals finds, with both on a starting guess that a learned potential had relaxed and DFT hadn't.", "Band gap (r²SCAN+U): 0.56 eV, indirect, from the zone-boundary point k = (0.5, 0.5, 0) to a point near k = (0.5, 0.32, 0.3). Both edges belong to the majority spin. The least direct gap within one spin is 0.59 eV, at the zone-boundary point k = (0.5, 0.5, 0). Here k is in the reciprocal axes of the conventional cell."]}, "run_times": {"this_calculation": ["r²SCAN+U single point, 13 runs (13 atoms): from 12 s (60 k-points, light settings) to 44 s (4×4×4 k-mesh, spin-polarised) on 4 vCPUs, summing to 5.8 min.", "r²SCAN+U single point, 15 runs (spin-polarised): from 8 s (13 atoms, 60 k-points, light settings) to 11 min (52 atoms, 60 k-points) on 16 vCPUs, summing to 21 min.", "r²SCAN+U search for the lowest filling of the orbitals, 3 runs (13 atoms, spin-polarised, light settings): from 11 s (15 k-points) to 1.9 min (16 k-points) on 4 vCPUs (AMD EPYC), summing to 3.5 min.", "r²SCAN+U relaxation, 2 runs (13 atoms, spin-polarised): 67 s (100 k-points, 6 steps) and 2.5 min (108 k-points, 12 steps) on 16 vCPUs (AMD EPYC).", "r²SCAN+U single point with band energies, 2 runs (13 atoms, 240 k-points, spin-polarised): 33 s (bands at 22 k-points) and 41 s (bands at 174 k-points) on 16 vCPUs (AMD EPYC).", "Together these used 7.4 vCPU-hours."]}}